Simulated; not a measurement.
{"formula": "MnPtS4", "space_group": "C2/m", "property": "band gap", "method": {"name": "HSE06, without phonons or spin–orbit coupling, but for the values that name the coupling", "program": "dft", "known_error": "In our tests on 44 magnetic insulators of 3d metals, HSE06 missed the measured gap, mostly an edge of absorption, by 0.7 eV on average, and was usually too wide."}, "notes": ["Whether the gap is direct is judged in the zone of the magnetic cell, which is twice as large as the crystal's primitive cell and folds its bands.", "That is with the moments along c, and is only an estimate, since a magnet's band edges may be other states in the two methods.", "The remaining notes are on the crystal's structure and ground state.", "r²SCAN+rVV10 can choose the wrong magnetic order, or give one to a crystal that really has none."], "values": {"band_gap_eV": 0.97, "gap_type": "indirect", "least_direct_gap_eV": 1.05, "band_gap_with_spin_orbit_eV": 0.97}, "structure": {"cell": {"a": 12.449, "b": 3.458, "c": 5.957, "beta": 118.3}, "sites": [["Mn", "2a", 0, 0, 0], ["Pt", "2d", 0, 0.5, 0.5], ["S", "4i", 0.117, 0, 0.4457], ["S", "4i", 0.3829, 0, 0.0453]], "relaxed_in": "r²SCAN+rVV10", "starting_structure": "a calculated one from the Alexandria database"}, "ground_state": {"method": "r²SCAN+rVV10", "program": "dft", "energy_above_hull_meV_per_atom": 28, "band_gap_eV": 0.67, "band_gap_with_spin_orbit_eV": 0.67, "magnetic_order": "antiferromagnetic"}, "notes_on_the_results": {"notes": ["Spin–orbit coupling doesn't change the gap in r²SCAN+rVV10 on this structure, and so is taken not to change HSE06's."]}, "run_times": {"this_property": ["HSE06 single point with band energies (12 atoms, 36 k-points, bands at 8 k-points, spin-polarised): 50 s on 16 vCPUs (AMD EPYC).", "PBEsol+U single point, 6 runs (12 atoms, 24 k-points, spin-polarised): 9 to 15 s each on 4 vCPUs (AMD EPYC), summing to 74 s.", "PBEsol+U search for the lowest filling of the orbitals (12 atoms, 24 k-points, spin-polarised, light settings): 9 s on 4 vCPUs (AMD EPYC).", "HSE06 single point with band energies (12 atoms, 36 k-points, bands at 8 k-points, spin-polarised): 3.2 min on 16 vCPUs (AMD EPYC).", "Together these used 71 vCPU-minutes."]}}